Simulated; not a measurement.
{"formula": "Y5Ir2Bi", "space_group": "I4/mcm", "property": "plasma frequency and Fermi velocity", "method": {"name": "r²SCAN", "program": "The DFT code and BoltzTraP2 26.3.1", "known_error": "In our tests on 28 metals, its plasma frequencies missed the measured ones by 13% in the median and were mostly too high, most of all in the magnets Fe and FeSn, at 1.7 and 2.6 times the measured."}, "notes": ["BoltzTraP2 interpolated the bands from 851 irreducible k-points. The sums over the Fermi surface are at 300 K, without spin–orbit coupling. The plasma frequency is Drude's, unscreened. All electrons are taken to have one mean free path λ, which isn't calculated. Correlations that make electrons heavier are left out.", "These are the figures of the magnetic order that is given, and can change much with that order."], "caution": "The crystal's structure or ground state is in some doubt; see the notes after the results.", "structure": {"cell": {"a": 7.75, "c": 13.902}, "sites": [["Y", "4c", 0, 0, 0], ["Y", "16l", 0.157, 0.657, 0.131], ["Ir", "8h", 0.3592, 0.8592, 0], ["Bi", "4a", 0, 0, 0.25]], "relaxed_in": "r²SCAN", "starting_structure": "a calculated one from the Alexandria database"}, "values": {"plasma_frequency_eV": 2.29, "rms_fermi_velocity_1e5_m_per_s": 2.58, "resistivity_times_mean_free_path_1e-16_ohm_m2": 26.6, "lowest_plasma_frequency_eV": 2.18, "highest_plasma_frequency_eV": 2.34, "resistivity_times_mean_free_path_along_best_axis_1e-16_ohm_m2": 26.5, "resistivity_times_mean_free_path_along_worst_axis_1e-16_ohm_m2": 26.7, "spin_polarisation_of_current_percent": -18}, "ground_state": {"method": "r²SCAN", "program": "dft", "energy_above_hull_meV_per_atom": 27, "magnetic_order": "ferromagnetic", "kind_of_order_is_decided_in_this_method": false}, "notes_on_the_results": {"notes": ["The plasma frequency is 2.34 eV in the ab plane and 2.18 along c, with a root mean square of 2.29.", "The resistivity times λ is 26.5 × 10⁻¹⁶ Ω m² in the ab plane and 26.7 along c, with a harmonic mean of 26.6.", "The mean plasma frequency is 1.47 eV for the majority spin and 1.76 eV for the minority spin, which add in squares. In these sums the two spins have 0.37 and 0.42 states per eV and atom, with root-mean-square velocities of 2.41 and 2.72 × 10⁵ m/s. With one relaxation time, the current's spin polarisation is 18%, in favour of the minority spin.", "The remaining notes are on the crystal's structure and ground state.", "The magnetic order is undecided, since the lowest states are too close to rank with confidence. DFT often gives a metal weak moments that the real one lacks, so this one's may not be real."]}, "run_times": {"this_property": ["r²SCAN single point with band energies, 10 runs (16 atoms, 245 k-points, spin-polarised): from 35 s (bands at 27 k-points) to 2.1 min (bands at 320 k-points) on 16 vCPUs (AMD EPYC), summing to 15 min.", "BoltzTraP2, band interpolation and Boltzmann transport, 5 runs (16 atoms, 19 bands): from 3 s (27 irreducible k-points) to 14 s (851 irreducible k-points) on 4 vCPUs (AMD EPYC), summing to 30 s.", "Together these used 4.2 vCPU-hours."]}}